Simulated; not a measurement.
{"formula": "ICl3", "space_group": "P2_1/c", "property": "point defect", "of": {"defect": "Cl vacancy", "site": ["Cl", "4e", 0.2936, 0.0775, 0.3212]}, "method": {"name": "r²SCAN+rVV10 supercell at one k-point, searched from several starting structures in PBEsol, corrected for its size, and set against HSE06's band edges", "program": "VASP 6.6.1, with our DFT code for the band edges and the permittivity, and pydefect 0.10.1 for the correction", "known_error": "Seven anion vacancies' levels were 0.6 eV from measured ones on average; formation energies were 0.5 eV off for Schottky and Frenkel pairs, nearly all in halides, and a like calculation of neutral oxygen vacancies was 0.8 eV off."}, "notes": ["The remaining notes are on the crystal's structure and ground state.", "The gap of a halide in r²SCAN+rVV10 is typically 25 to 35% too narrow, by our tests."], "caution": "Some of these results are doubtful; see the notes after them.", "values": {"host_band_gap_eV": 2.89, "stable_charges": [1, 0, -1], "transition_levels": [{"charges": "+1/0", "above_valence_band_eV": 0.81, "below_conduction_band_eV": 2.08}, {"charges": "0/-1", "above_valence_band_eV": 1.57, "below_conduction_band_eV": 1.32}], "formation_energy_with_fermi_level_at_valence_band_top_eV": {"+1": 0.26, "0": 1.06, "-1": 2.63}, "formation_energy_with_fermi_level_in_mid_gap_eV": 1.06, "growth_for_these_energies": {"chemical_potentials_from_elements_at_0_K_eV": {"Cl": -0.12}, "in_equilibrium_with": ["I₂ gas at 1000 K and 1 bar"]}, "unpaired_electrons": {"+1": 0, "0": 1, "-1": 0}, "capture_of_a_carrier": {"charge_before": -1, "captures": "hole", "zero_phonon_line_eV": 1.57, "relaxation_energy_eV": 0.47, "mean_phonon_energy_meV": 17, "huang_rhys_factor": 27.3, "classical_barrier_to_nonradiative_capture_eV": 0.65, "emission_peak_if_radiative_eV": 1.1, "emission_width_at_300_K_eV": 0.37}}, "structure": {"cell": {"a": 5.685, "b": 12.338, "c": 7.247, "beta": 108.73}, "sites": [["I", "4e", 0.0509, 0.1597, 0.0186], ["Cl", "4e", 0.2517, 0.7474, 0.3042], ["Cl", "4e", 0.2936, 0.0775, 0.3212], ["Cl", "4e", 0.2935, 0.0869, 0.8313]], "relaxed_in": "r²SCAN+rVV10", "starting_structure": "a guess, made by putting other elements into another crystal's structure, and relaxing or resizing it with learned potentials"}, "ground_state": {"method": "r²SCAN+rVV10", "program": "our DFT code", "energy_above_hull_meV_per_atom": 0, "magnetic_order": "none"}, "notes_on_the_results": {"notes": ["Charges from +1 to −1 were calculated, in a supercell of 48 atoms whose images lie 10.5 Å apart. There, at one mean-value k-point, away from Γ, VASP relaxed seven defect structures with PBEsol, and then, with r²SCAN+rVV10, the best at each charge that the defect held. A relaxation stops, often at its first step in the second functional, once it is predicted to gain under 4 meV more in the first or 8 meV in the second, and that gain is counted. One that runs out of steps may have up to 50 meV left. The size correction (after Kumagai and Oba) uses a static permittivity of 4.5 to 11.6 by axis. Of three sites it is on the one that is lowest at a charge of +1, by 0.08 and 0.23 eV in PBEsol. Its other charges were started only there, and on another site its levels may differ.", "Aligned by the mean electrostatic potential, HSE06's valence-band top lies 0.50 eV below r²SCAN+rVV10's, and its conduction-band bottom 0.27 eV above r²SCAN+rVV10's, whose gap is 2.12 eV with the supercell's settings. These values leave out spin–orbit coupling, which narrows the ground state's gap by 0.02 eV. Unless it is said below, a deep level stays put while those edges move, so its depth changes by that edge's shift.", "At a charge of +1, its nearest I (at first 2.41 Å away) moves about 0.3 Å outwards. At a charge of 0, with one unpaired electron and 81% of the atoms' spin on one I and one Cl, its nearest I (at first 2.41 Å away) moves about 0.1 Å inwards. At a charge of −1, its nearest I (at first 2.41 Å away) moves about 0.4 Å inwards.", "By these energies the crystal can't form from Cl₂ and I₂ at 1000 K and 1 bar (−1.20 eV for Cl and −1.06 eV for I), so the growth that needs the least of those gases is taken, whether or not it is the best.", "At a charge of −1 the defect can capture a hole from the valence-band top, which frees 1.57 eV. The atoms then move, by 6.3 amu^½ Å in mass-weighted distance, and give 0.47 eV to phonons, so the emission peaks at 1.10 eV. Of that relaxation, 0.12 eV is the correction for the cell's size, mostly for the ions' polarisation beyond it. The motion and its forces are only those within the cell. By the forces that set off that motion, the phonons' mean energy is 17 meV, and so the Huang–Rhys factor is 27. That makes the band 0.21 eV wide at half its height in the cold, and 0.37 eV at 300 K. The two states' parabolas cross 0.65 eV up, which is the classical barrier to capture without light. Any error in HSE06's gap passes into these energies. Stiff modes rule the phonons' mean energy, so the Huang–Rhys factor is a lower bound. The hole is taken from its band's edge, though by this method it first traps itself in this crystal, by perhaps 0.30 eV, which would lower the zero-phonon line by as much. In our tests in GaN, this method's emission peaks were 0.15 to 0.9 eV too low.", "With the Fermi level less than 0.26 eV below the conduction-band bottom its energy is below zero, so it would form until it had pushed the Fermi level back.", "HSE06 often makes so wide a gap too narrow, by a few tenths of an eV or, in the widest, by over 2 eV, so levels may lie further from one edge or both than is given, and one just inside the true gap may be missed. The edges' error also passes into the formation energies of charged states, and of those with a shallow or localised carrier."]}, "run_times": {"this_property": ["Our DFT code, r²SCAN single point (16 atoms, 24 k-points): 18 s on 4 vCPUs (Intel Xeon).", "Our DFT code, r²SCAN single point (16 atoms, 90 k-points): 13 s on 16 vCPUs (Intel Xeon).", "Our DFT code, r²SCAN single point with band energies, 4 runs (16 atoms, 24 k-points): from 7 s (bands at 42 k-points) to 12 s (bands at 72 k-points) on 16 vCPUs (Intel Xeon), summing to 37 s.", "Our DFT code, r²SCAN single point with band energies, 3 runs (16 atoms): from 28 s to 29 s (both of those: 24 k-points, bands at 15 k-points) on 4 vCPUs (Intel Xeon), summing to 85 s.", "Our DFT code, HSE06 single point with band energies (16 atoms, 24 k-points, bands at 4 k-points): 95 s on 32 vCPUs (Intel Xeon).", "Our DFT code, r²SCAN DFPT Γ-point phonons, permittivity and Born charges with their ground state (16 atoms, 40 k-points, further k-points of its own for the field's response): 80 s on 16 vCPUs (Intel Xeon).", "pydefect, finite-size charge corrections, 7 runs: 2 to 3 s each on 4 vCPUs (AMD EPYC), summing to 18 s.", "Its runs, timed or not, include those on the perfect crystal, and any on an element, but not those behind its hull of competing phases."]}}